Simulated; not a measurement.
{"formula": "TiTa2Ru5B2", "space_group": "P4/mbm", "property": "Bader charges", "method": {"name": "r²SCAN, with Bader's analysis of the density", "program": "our DFT code", "known_error": "In our tests on over 100 crystals, our DFT code's and VASP's mean charges of an element differed by 0.01 e in the median, and by about 0.3 e at most, in perchlorates, where our DFT code's match a calculation with all the electrons."}, "notes": ["Sites are numbered by element in the order of the structure's list, and are given only where an element's atoms differ by 0.05 e or more.", "A Bader charge is not an oxidation state: in a salt it's usually smaller, and in an alloy it also counts how the atoms share the space.", "Our own script averages the atoms' charges, and gives any maximum of the density on a bond between two like atoms of a non-metal or metalloid to those atoms.", "Electrons between the atoms, as in an electride, count as an atom's unless the density has a maximum there.", "The values leave out spin–orbit coupling."], "structure": {"cell": {"a": 9.274, "c": 3.002}, "sites": [["Ti", "2a", 0, 0, 0], ["Ta", "4g", 0.1769, 0.6769, 0], ["Ru", "2c", 0, 0.5, 0.5], ["Ru", "8j", 0.0708, 0.2159, 0.5], ["B", "4g", 0.3763, 0.8763, 0]], "relaxed_in": "r²SCAN", "starting_structure": "a calculated one from the Alexandria database"}, "values": {"mean_charges_e": {"Ti": 1.44, "Ta": 1.45, "Ru": -0.76, "B": -0.28}, "charges_of_unlike_sites_e": {"Ru1": -0.54, "Ru2": -0.81}, "mean_basin_volumes_Å3": {"Ti": 8.7, "Ta": 13.0, "Ru": 16.0, "B": 7.2}}, "ground_state": {"method": "r²SCAN", "program": "our DFT code", "energy_above_hull_meV_per_atom": 0, "magnetic_order": "none"}, "run_times": {"this_property": ["Our DFT code, r²SCAN single point with Bader charges (20 atoms, 352 k-points): 24 s on 16 vCPUs (AMD EPYC)."]}}